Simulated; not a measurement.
{"formula": "SrTiO3", "space_group": "Pm-3m", "property": "a dopant's or impurity's charge states, levels and formation energy", "of": {"defect": "La on Ti's site"}, "series": ["Guests on Ti's site in SrTiO3 (Pm-3m)", "La on Ti's site in different crystals"], "results": {"r²SCAN": {"method": {"name": "r²SCAN supercell at one k-point, searched from several starting structures in PBEsol, corrected for its size, and set against HSE06's band edges, with the energies of the states that are stable or nearly so from a larger supercell of 130 atoms", "program": "VASP 6.6.1 for the supercells and the alignment of the band edges, and our DFT code for the host's permittivities, gap in HSE06 and competing phases, with our own scripts for the search, the relaxations and the size correction", "known_error": "As it's run here, 23 levels of single acceptors were 0.20 eV from measured ones on average, or 48% of their mean depth, and mostly too deep. It gave no value for 1 more, which may be the harder ones. The tests of the method as it's run here weren't blind: the calculation, and our rules for which values count, were refined after results on those cases had been seen, though nothing was fitted to them. With earlier builds and no larger supercell, a blind test missed our pass mark on 15 acceptors, whose depths were 0.20 eV from measured ones on average (75% of the mean depth), and mostly too large. Formation energies were checked only for 8 interstitial 3d metals in Si, and were 0.43 eV (16%) from measured ones on average, and mostly too low.", "formation_energies": "They are VASP's, all raised by 0.07 eV, which is our DFT code's difference from it on single points at a charge of −1, each with its own elements. That is because VASP's PAW files here are lighter."}, "values": {"host_band_gap_in_HSE06_eV": 3.33, "stable_charges": [1, -1], "transition_levels": [{"charges": "+1/-1", "above_valence_band_eV": 0.93, "below_conduction_band_eV": 2.4}], "formation_energy_with_fermi_level_at_valence_band_top_eV": {"+1": 2.94, "0": 4.1, "-1": 4.8}, "formation_energy_with_fermi_level_in_mid_gap_eV": 3.13, "growth_for_these_energies": {"favours_the_defect": "most", "chemical_potentials_from_elements_at_0_K_eV": {"La": -7.53, "Ti": -8.87}, "in_equilibrium_with": ["O₂ gas at 1000 K and 1 bar", "solid Sr₄Ti₃O₁₀ from the Materials Project", "solid La₂O₃ from the Materials Project"]}, "capture_of_a_carrier": {"charge_before": 0, "captures": "electron", "zero_phonon_line_eV": 2.63, "relaxation_energy_eV": 1.34, "mean_phonon_energy_meV": 63, "huang_rhys_factor": 21.4, "classical_barrier_to_nonradiative_capture_eV": 0.31, "emission_peak_if_radiative_eV": 1.29, "emission_width_at_300_K_eV": 0.75}, "further_charges_may_be_stable": true}, "bader_charges": {"method": "Bader's partition of r²SCAN's density in our DFT code, on VASP's structures and spins, in units of e. They are usually much smaller than formal charges.", "by_the_cell's_charge": {"+1": {"guest": 2.04, "atom_that_it_replaces": 2.34, "nearest_neighbours": [{"element": "O", "count": 6, "mean_charge": -1.2, "in_the_perfect_crystal": -1.32}]}, "−1": {"guest": 2.04, "atom_that_it_replaces": 2.34, "nearest_neighbours": [{"element": "O", "count": 6, "mean_charge": -1.3, "in_the_perfect_crystal": -1.32}]}}}, "second_code": {"method": "Our DFT code repeated the stable states in r²SCAN as single points on VASP's structures and spins, with its own PAW files and its own energies of the elements. It then searched each for a lower electronic state, with the spin free and the atoms held. The structures, the band edges, any change in a larger supercell and any hydrogen-like estimate are taken from the first calculation, so those aren't checked.", "levels_above_valence_band": {"(+1/−1)": {"VASP_eV": 0.93, "dft_eV": 0.96, "difference_as_percent_of_the_gap": 0.8}}, "formation_energy_from_the_elements_in_mid_gap": {"VASP_eV": 4.4, "dft_eV": 4.48, "difference_as_percent": 1.7}, "search_by_charge": {"+1": "It found no state more than 0.05 eV lower.", "−1": "It found no state more than 0.05 eV lower."}}}, "HSE06": {"method": {"name": "HSE06 supercell at one k-point, with the atoms relaxed from where r²SCAN left them after a search in PBEsol, and corrected for its size, with r²SCAN's changes of energy in a larger supercell of 130 atoms", "program": "Our DFT code, after the semilocal runs in VASP 6.6.1, with our own scripts for the search, the relaxations and the size correction", "known_error": "As it's run here, 22 levels of single acceptors were 0.12 eV from measured ones on average, or 29% of their mean depth. It gave no value for 2 more, which may be the harder ones. The tests of the method as it's run here weren't blind: the calculation, and our rules for which values count, were refined after results on those cases had been seen, though nothing was fitted to them."}, "values": {"host_band_gap_eV": 3.33, "stable_charges": [1, -1], "transition_levels": [{"charges": "+1/-1", "above_valence_band_eV": 0.96, "below_conduction_band_eV": 2.37}], "further_charges_may_be_stable": true}}, "DD-RSH-CAM": {"method": {"name": "DD-RSH-CAM supercell at one k-point, with the atoms relaxed from where r²SCAN left them after a search in PBEsol, and corrected for its size, with r²SCAN's changes of energy in a larger supercell of 130 atoms", "program": "Our DFT code, after the semilocal runs in VASP 6.6.1, with our own scripts for the search, the relaxations and the size correction", "known_error": "As it's run here, 20 levels of single acceptors were 0.53 eV from measured ones on average, or 122% of their mean depth, and mostly too deep. We count that as a miss. It gave no value for 4 more, which may be the harder ones. The tests of the method as it's run here weren't blind: the calculation, and our rules for which values count, were refined after results on those cases had been seen, though nothing was fitted to them."}, "values": {"host_band_gap_eV": 4.27, "stable_charges": [1, -1], "transition_levels": [{"charges": "+1/-1", "above_valence_band_eV": 1.45, "below_conduction_band_eV": 2.82}], "further_charges_may_be_stable": true}}}, "formation_energy_from_the_elements_in_mid_gap": {"about": "The guest comes from its element at 0 K, and any atom that it replaces returns to its own, so no compound limits their chemical potentials. The Fermi level is in the middle of HSE06's gap, and each method has its own lowest charge there. The elements have r²SCAN's structures and magnetic orders in each method, but for weak moments and moves worth under 0.05 eV, and any change that r²SCAN found in a larger supercell is added in each. Unless it's noted otherwise, the r²SCAN and rev-vdW-DF2 values are VASP's, shifted by our DFT code's difference from it on single points in r²SCAN. The HSE06 value comes from the same code and supercells as its levels, with no dispersion forces. The rev-vdW-DF2 value comes from single points in VASP on r²SCAN's structures and spins, at each charge within 0.5 eV of the lowest in r²SCAN. HSE06's and rev-vdW-DF2's formation energies haven't been checked against measurements. HSE06's value rests on elemental La and Ti, and a hybrid is poorly suited to a metal with partly filled d bands.", "r²SCAN": {"program": "VASP, shifted towards our DFT code", "charge": -1, "energy_eV": 4.48}, "HSE06": {"program": "our DFT code", "charge": -1, "energy_eV": 4.21, "by_charge_with_fermi_level_at_valence_band_top_eV": {"+1": 3.96, "−1": 5.88}}, "rev-vdW-DF2": {"program": "VASP, shifted towards our DFT code", "charge": -1, "energy_eV": 4.2}, "agreement": {"on_the_sign": "they agree", "spread_eV": 0.28, "spread_as_percent_of_the_mean_size": 7}}, "explaining_quantities": {"about": "These are for the first supercell, and the charges that came out stable, except those whose energy is only an estimate. Each functional relaxes from the last one's structure, and stops once it's predicted to gain under 8 meV more (16 in r²SCAN, after its first step), so distances may be a few hundredths of an Å off its own minimum, or still the last one's. One k-point can split bonds that should be equal, by as much as 6% for a soft centre in a narrow gap, and so a splitting of that size doesn't show a real distortion. A guest's move off its site may be false too. Orbitals are Kohn–Sham ones at the supercell's one k-point, which misses the band edges, and count from that functional's own valence-band top with no correction for the cell's charge, so they aren't transition levels. The nearest atoms needn't all be bonded.", "host_band_edges_on_r²SCAN's_structure_with_the_mean_potentials_aligned": {"r²SCAN": {"valence_band_top_eV": 0.0, "conduction_band_bottom_eV": 2.24}, "HSE06": {"valence_band_top_eV": -0.7, "conduction_band_bottom_eV": 2.63}}, "r²SCAN": {"moments_and_shares": "within VASP's atomic spheres", "nearest_atoms_of_the_replaced_atom_Å": {"O": [1.95, 1.95, 1.95, 1.95, 1.95, 1.95]}, "by_charge": {"+1": {"nearest_atoms_Å": {"O": [2.21, 2.21, 2.4, 2.43]}, "guest_off_its_site_Å": 0.43, "largest_move_of_a_host_atom_Å": 1.34, "the_cell's_moment_μB": 0, "highest_filled_orbital": {"eV": -0.33, "percent_on_the_guest": 1}, "lowest_empty_orbital": {"eV": 2.77, "percent_on_the_guest": 0}}, "-1": {"nearest_atoms_Å": {"O": [2.23, 2.23, 2.23, 2.24, 2.25]}, "guest_off_its_site_Å": 0.02, "largest_move_of_a_host_atom_Å": 0.58, "the_cell's_moment_μB": 0, "highest_filled_orbital": {"eV": -0.31, "percent_on_the_guest": 4}, "lowest_empty_orbital": {"eV": 2.76, "percent_on_the_guest": 1}}}}, "HSE06": {"moments_and_shares": "Hirshfeld's and Voronoi's, in our DFT code", "nearest_atoms_of_the_replaced_atom_Å": {"O": [1.95, 1.95, 1.95, 1.95, 1.95, 1.95]}, "by_charge": {"+1": {"nearest_atoms_Å": {"O": [2.23, 2.4, 2.43]}, "guest_off_its_site_Å": 0.42, "largest_move_of_a_host_atom_Å": 1.32, "the_cell's_moment_μB": 0, "highest_filled_orbital": {"eV": -0.35, "percent_on_the_guest": 0}, "lowest_empty_orbital": {"eV": 3.95, "percent_on_the_guest": 0}}, "-1": {"nearest_atoms_Å": {"O": [2.23, 2.23, 2.23, 2.24, 2.26]}, "guest_off_its_site_Å": 0.02, "largest_move_of_a_host_atom_Å": 0.55, "the_cell's_moment_μB": 0, "highest_filled_orbital": {"eV": -0.39, "percent_on_the_guest": 2}, "lowest_empty_orbital": {"eV": 3.9, "percent_on_the_guest": 1}}}}, "DD-RSH-CAM": {"moments_and_shares": "Hirshfeld's and Voronoi's, in our DFT code", "nearest_atoms_of_the_replaced_atom_Å": {"O": [1.95, 1.95, 1.95, 1.95, 1.95, 1.95]}, "by_charge": {"+1": {"nearest_atoms_Å": {"O": [2.23, 2.23, 2.23, 2.23, 2.39, 2.44]}, "guest_off_its_site_Å": 0.39, "largest_move_of_a_host_atom_Å": 1.3, "the_cell's_moment_μB": 0, "highest_filled_orbital": {"eV": -0.35, "percent_on_the_guest": 0}, "lowest_empty_orbital": {"eV": 4.9, "percent_on_the_guest": 1}}, "-1": {"nearest_atoms_Å": {"O": [2.23, 2.23, 2.23, 2.24, 2.25, 2.26]}, "guest_off_its_site_Å": 0.02, "largest_move_of_a_host_atom_Å": 0.53, "the_cell's_moment_μB": 0, "highest_filled_orbital": {"eV": -0.39, "percent_on_the_guest": 2}, "lowest_empty_orbital": {"eV": 4.87, "percent_on_the_guest": 1}}}}}, "structure": {"host": {"relaxed_in": "r²SCAN", "relaxed_by": "our DFT code", "cell": {"a": 3.907}, "sites": [["Sr", "1a", 0, 0, 0], ["Ti", "1b", 0.5, 0.5, 0.5], ["O", "3c", 0, 0.5, 0.5]], "starting_structure": "a measured one from the Crystallography Open Database"}, "defect_in_r²SCAN": {"supercell_vectors_Å": [[3.907, 7.813, 3.907], [3.907, 3.907, -7.813], [-3.907, 7.813, -3.907]], "the_16_nearest_atoms_from_the_guest_by_charge_Å": {"+1": [["O", -2.16, 0.24, -0.41], ["O", -0.4, 0.42, 2.14], ["O", 0.28, 0.54, -2.13], ["O", 2.12, 0.63, 0.21], ["O", -0.15, 2.4, 0.04], ["O", 1.16, -2.13, -0.12], ["Sr", -2.14, -1.55, 2.12], ["Sr", 2.12, -1.6, 2.12], ["Sr", 2.14, -1.46, -2.23], ["Sr", -2.11, -1.64, -2.14], ["Sr", 1.9, 2.37, 1.93], ["Sr", -1.96, 2.36, -1.93], ["Ti", -0.18, -3.62, -0.01], ["O", -1.93, -3.09, 0.11], ["Sr", 2.0, 2.37, -1.93], ["Sr", -1.98, 2.43, 1.91]], "-1": [["O", 0.51, -2.16, -0.04], ["O", -0.39, 2.19, 0.1], ["O", 0.49, 0.05, -2.17], ["O", -0.5, -0.01, 2.17], ["O", -2.18, -0.26, -0.45], ["O", 2.19, 0.37, 0.37], ["Sr", 2.03, -1.99, 1.98], ["Sr", -2.01, 2.01, -1.97], ["Sr", -2.02, -2.01, 2.0], ["Sr", 2.03, 2.03, -1.98], ["Sr", 2.05, -1.98, -2.03], ["Sr", -2.02, 2.03, 2.02], ["Sr", -1.98, -2.03, -2.1], ["Sr", 1.98, 2.1, 2.06], ["Ti", 0.04, -3.92, 0.01], ["Ti", -0.01, 0.04, 3.93]]}}}, "notes": {"on all the methods": ["The perfect crystal gains by a distortion that a defect or a carrier set off in another calculation, so it is probably unstable at 0 K. These numbers count from the undistorted form, and a state whose cell has taken up that distortion comes out too low.", "Charges from +1 to −1 were calculated, in a supercell of 60 atoms whose images lie 9.6 Å apart. There, at one mean-value k-point, away from Γ, VASP relaxed 47 defect structures with PBEsol, and then, with r²SCAN, the best at each charge that the defect held. A relaxation stops, often at its first step in the second functional, once it is predicted to gain under 4 meV more in the first or 8 meV in the second (16 after its first step), and that gain is counted. One that runs out of steps may have up to 50 meV left. The size correction (after Kumagai and Oba) uses a static permittivity taken as over 200. In our DFT code's perturbation theory with r²SCAN a polar vibration is imaginary, at 91i cm⁻¹, so the crystal has no static permittivity of its own, and that vibration is taken as real and very soft. Of the structures in PBEsol, 36 began from random distortions, at charges of +1, 0 and −1, and two of these came to no usable end. Where PBEsol left other forms near the best there, the lowest few were relaxed in r²SCAN too. That stage found no clearly lower state that is counted.", "The search didn't go past a charge of +1, at which two O are bonded to each other. Such a state can often take a further hole, so a higher charge may be stable.", "This La has no valence electron left to give once the defect's charge is −1, so at +1 the further holes are on the host's atoms.", "Only the nearest neighbours are listed, so longer bonds may be left out.", "Every value leaves out spin–orbit coupling, which in r²SCAN narrows the host's gap by 0.02 eV (1%).", "The host was relaxed with its symmetry kept. On a coarser k-mesh that both codes took, VASP's gap with the supercell's PAW files differs from our DFT code's in HSE06 by −0.077 eV (−2.3%), and in DD-RSH-CAM by −0.089 eV (−2.1%). The conduction-band bottom is set by our DFT code's gap, so depths below it from VASP's cells would change by as much against VASP's own.", "DD-RSH-CAM's share of exact exchange comes from the electronic permittivity in r²SCAN, and wasn't made self-consistent. Fitted to the screening in the random-phase approximation on r²SCAN's bands, its inverse range is 1.43 Å⁻¹.", "The search can still miss a lower structure. In 91 settled defects of a random sample, twelve further random starting structures at each charge that they held lowered the least energy at some Fermi level by over 0.1 eV in 11, in r²SCAN's first supercell. The median of those falls was 0.4 eV (17% of the gap), and the largest 1.9 eV. Counting unstable charges too, 27 of 424 states fell by over 0.1 eV. This record's values include no such further random structures.", "To scale any error here, 0.1 eV is 3% of this crystal's gap in HSE06. The tests and other runs of ours that the methods' notes cite mostly used earlier builds of the programs."], "on r²SCAN": ["Aligned by the mean electrostatic potential, HSE06's valence-band top lies 0.70 eV below r²SCAN's, and its conduction-band bottom 0.39 eV above r²SCAN's, whose gap is 2.24 eV with the supercell's settings. Unless it is said below, a deep level stays put while those edges move, so its depth changes by that edge's shift.", "With r²SCAN, VASP also relaxed the states that are stable or nearly so in a larger supercell, of 130 atoms whose images lie 12.4 Å apart, and corrected them likewise. That changed their energies by −0.23 eV at +1, −0.31 eV at 0, −0.25 eV at 0 with the hole trapped and −0.35 eV at −1. The results include those changes, while the structures and the relaxation that follows a capture are the first cell's. Any other charge takes the change of the nearest one that was repeated without a trapped carrier. Counting from the valence-band top, the first cell alone gave (+1/−1) at 0.99 eV. A still larger cell might move the formation energy by up to as much again, either way.", "The level (+1/−1) takes more than one electron at once (negative U), and there the charge 0 lies 0.23 eV higher.", "At a charge of +1, it has 6 O at 2.21 to 2.43 Å, where Ti had 6 O at 1.95 Å, and lies 0.4 Å off the site, and one O atom has moved 1.3 Å away from the defect's site, and two O have formed a bond of 1.48 Å.", "At a charge of 0 the defect can capture an electron from the conduction-band bottom, which frees 2.63 eV. The atoms then move, by 4.2 amu^½ Å in mass-weighted distance, and give 1.34 eV to phonons, so the emission peaks at 1.29 eV. Of that relaxation, 0.32 eV is the correction for the cell's size, mostly for the ions' polarisation beyond it. The motion and its forces are only those within the cell. By the forces that set off that motion, the phonons' mean energy is 63 meV, and so the Huang–Rhys factor is 21. That makes the band 0.68 eV wide at half its height in the cold, and 0.75 eV at 300 K. The two states' parabolas cross 0.31 eV up, which is the classical barrier to capture without light. Any error in HSE06's gap passes into these energies. This capture is at the level (0/−1), 0.70 eV above the valence-band top and 2.63 eV below the conduction-band bottom. That isn't among the levels above, since the state at a charge of 0 misses being stable by 0.23 eV where it comes nearest. Stiff modes rule the phonons' mean energy, so the Huang–Rhys factor is a lower bound. In our tests of an earlier version of this method in GaN, emission peaks were 0.15 to 0.9 eV too low, or 4 to 26% of its gap.", "Where La has a partly filled d or f shell, its levels are less sure, since r²SCAN misplaces such a shell.", "O₂ is taken as no richer than at 1000 K and 1 bar, and all else is at 0 K.", "The supercell's shape and volume were held, and the strain around this La reaches its images, so the formation energies may be too high or too low.", "In such a compound of Ti, HSE06's gap may be too wide as well as too narrow, and the levels' depths err with it. The edges' error also passes into the formation energies of charged states, and of those with a shallow or localised carrier.", "The chemical potentials rest on energies at 0 K in r²SCAN, by our DFT code, of the elements, the host and any competing phases, each relaxed within its symmetry and searched for lower magnetic states in small cells. Those phases were picked from lists of known and predicted crystals by earlier calculations and learned potentials' estimates, so one may have been missed. Unmeasured cells that seem to be only the host with a little of the guest weren't counted."], "on HSE06": ["Our DFT code then relaxed the perfect cell and four of the defect's structures in HSE06, on the same lattice. The perfect cell's atoms hardly moved. The valence-band top is the perfect cell's highest level, moved by HSE06's step from its k-point to the true top, and the gap of 3.3 eV is HSE06's by our DFT code.", "At each structure's end our DFT code searched for a lower electronic state, with the net spin free. The atoms were held in that search, so it can miss a state that is lower only once they have moved. For the states that count it found none more than 0.03 eV lower.", "With r²SCAN, VASP also relaxed the states that are stable or nearly so in a larger supercell, of 130 atoms whose images lie 12.4 Å apart, and corrected them likewise. That changed their energies by −0.23 eV at +1, −0.31 eV at 0 and −0.35 eV at −1. HSE06 wasn't run in that cell, and its energies at those charges are given the same changes. Any other charge takes the change of the nearest one that was repeated without a trapped carrier. Where its own hole is spread and not trapped, that state takes the change of the one without it.", "As the Fermi level rises through the gap, the defect's charge goes from +1 to −1. (+1/−1) lies 0.96 eV above the valence-band top and 2.37 eV below the conduction-band bottom. It takes more than one electron at once (negative U), and there the charge 0 lies 0.37 eV higher.", "Counting from the valence-band top, the study from r²SCAN's energies, in the same gap, has (+1/−1) at 0.93 eV.", "The defect's own relaxation in HSE06 gained 0.08 eV at +1, 0.08 eV at 0 and 0.04 eV at −1.", "The following capture's numbers are only for information, and aren't settled, since one of its two states isn't counted as stable. At a charge of 0 the defect can capture an electron from the conduction-band bottom, which frees 2.74 eV. The atoms then move, by 4.3 amu^½ Å in mass-weighted distance, and give 1.57 eV to phonons, so the emission peaks at 1.17 eV. Of that relaxation, 0.31 eV is the correction for the cell's size, mostly for the ions' polarisation beyond it. The motion and its forces are only those within the cell. By the forces that set off that motion, the phonons' mean energy is 66 meV, and so the Huang–Rhys factor is 24. That makes the band 0.76 eV wide at half its height in the cold, and 0.82 eV at 300 K. The two states' parabolas cross 0.22 eV up, which is the classical barrier to capture without light. Any error in HSE06's gap passes into these energies. This capture is at the level (0/−1), 0.59 eV above the valence-band top and 2.74 eV below the conduction-band bottom. That isn't among the levels above, since the state at a charge of 0 misses being stable by 0.37 eV where it comes nearest.", "Where La has a partly filled d or f shell, its levels are less sure, since its starting structures and spins come from semilocal functionals, and a hybrid too can misplace such a shell.", "In such a compound of Ti, HSE06's gap may be too wide as well as too narrow, and the levels' depths err with it."], "on DD-RSH-CAM": ["Our DFT code then relaxed the perfect cell and four of the defect's structures in DD-RSH-CAM, on the same lattice. The perfect cell's atoms hardly moved. The valence-band top is the perfect cell's highest level, moved by DD-RSH-CAM's step from its k-point to the true top, and the gap of 4.3 eV is DD-RSH-CAM's by our DFT code. DD-RSH-CAM's share of exact exchange falls from 100% at short range to 18% at long range, which is the inverse of the crystal's electronic permittivity, and is half way between at 0.3 Å. Where a band edge is made of d levels whose shell isn't full, DD-RSH-CAM's gap can be far too wide: by 1 to 3 eV in the monoxides from MnO to NiO (Liu et al., 2020, J. Phys.: Condens. Matter 32, 015502). In our tests it is 0.7 eV too wide in TiO₂, whose shell is empty, and in LiCoO₂, whose cobalt has no moment, it is 6.5 eV where HSE06 gives 4.2.", "At each structure's end our DFT code searched for a lower electronic state, with the net spin free. The atoms were held in that search, so it can miss a state that is lower only once they have moved. For the states that count it found none more than 0.03 eV lower.", "With r²SCAN, VASP also relaxed the states that are stable or nearly so in a larger supercell, of 130 atoms whose images lie 12.4 Å apart, and corrected them likewise. That changed their energies by −0.23 eV at +1, −0.31 eV at 0 and −0.35 eV at −1. DD-RSH-CAM wasn't run in that cell, and its energies at those charges are given the same changes. Any other charge takes the change of the nearest one that was repeated without a trapped carrier. Where its own hole is spread and not trapped, that state takes the change of the one without it.", "As the Fermi level rises through the gap, the defect's charge goes from +1 to −1. (+1/−1) lies 1.45 eV above the valence-band top and 2.82 eV below the conduction-band bottom. It takes more than one electron at once (negative U), and there the charge 0 lies 0.27 eV higher.", "Counting from the valence-band top, the study from r²SCAN's energies, in HSE06's gap of 3.3 eV, has (+1/−1) at 0.93 eV. That puts (+1/−1) 2.40 eV below HSE06's conduction-band bottom.", "At a charge of −1, it has 6 O at 2.23 to 2.26 Å, where Ti had 6 O at 1.95 Å. At a charge of +1, it has 6 O at 2.23 to 2.44 Å, where Ti had 6 O at 1.95 Å, and lies 0.4 Å off the site, and one O atom has moved 1.3 Å away from the defect's site, and two O have formed a bond of 1.43 Å.", "The defect's own relaxation in DD-RSH-CAM gained 0.16 eV at +1, 0.16 eV at 0 and 0.11 eV at −1.", "The following capture's numbers are only for information, and aren't settled, since one of its two states isn't counted as stable. At a charge of 0 the defect can capture an electron from the conduction-band bottom, which frees 3.08 eV. The atoms then move, by 4.2 amu^½ Å in mass-weighted distance, and give 1.60 eV to phonons, so the emission peaks at 1.49 eV. Of that relaxation, 0.29 eV is the correction for the cell's size, mostly for the ions' polarisation beyond it. The motion and its forces are only those within the cell. By the forces that set off that motion, the phonons' mean energy is 66 meV, and so the Huang–Rhys factor is 24. That makes the band 0.76 eV wide at half its height in the cold, and 0.83 eV at 300 K. The two states' parabolas cross 0.35 eV up, which is the classical barrier to capture without light. Any error in DD-RSH-CAM's gap passes into these energies. This capture is at the level (0/−1), 1.18 eV above the valence-band top and 3.08 eV below the conduction-band bottom. That isn't among the levels above, since the state at a charge of 0 misses being stable by 0.27 eV where it comes nearest.", "Where La has a partly filled d or f shell, its levels are less sure, since its starting structures and spins come from semilocal functionals, and a hybrid too can misplace such a shell."]}, "run_times": ["HSE06 single point, with a search for lower states, in our DFT code, 2 runs (60 atoms): 88 to 207 s each on 8 vCPUs (AMD EPYC).", "HSE06 relaxation, with a search for lower states, in our DFT code, 5 runs (60 atoms): 83 to 1,199 s each on 8 vCPUs (AMD EPYC, Intel Xeon).", "HSE06 band edges of the host in our DFT code (5 atoms): 6 s on 16 vCPUs (AMD EPYC).", "DD-RSH-CAM single point, with a search for lower states, in our DFT code, 2 runs (60 atoms): 121 to 386 s each on 8 vCPUs (AMD EPYC).", "DD-RSH-CAM relaxation, with a search for lower states, in our DFT code, 5 runs (60 atoms): 120 to 2,258 s each on 8 vCPUs (AMD EPYC, Intel Xeon).", "DD-RSH-CAM band edges of the host in our DFT code (5 atoms): 7 s on 16 vCPUs (AMD EPYC).", "HSE06 single point of a reference in our DFT code, 2 runs (2 to 4 atoms): 37 to 67 s each on 8 vCPUs (AMD EPYC).", "r²SCAN single point, with a search for lower states, in our DFT code, 3 runs (60 atoms): 34 to 43 s each on 8 vCPUs (AMD EPYC).", "r²SCAN single point of a reference in our DFT code, 2 runs (2 to 4 atoms): 5 to 6 s each on 8 vCPUs (AMD EPYC)."]}